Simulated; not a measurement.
{"formula": "Y2Sb", "space_group": "I4/mmm", "property": "magnetic ground state among collinear orders", "method": {"name": "r²SCAN+rVV10", "program": "dft", "known_error": "On metals with no moment on V to Ni or in an f shell in our tests, it told rightly whether a magnet has a net moment or is an antiferromagnet in 4 of 7, gave moments to 7 of 18 that have no magnetic order, and made weak magnets' moments several times too large. Its competing phases and elements may have used any of our builds. Put on one zero, their energies agreed within 0.13 meV per atom in nine of ten, but about one magnetic run in fifty ended in another state."}, "notes": ["The moments are spins alone, and a site's is that within a sphere whose radius is about 0.4 of its atom's shortest bond.", "A label such as Y1 counts that element's sites, in the structure's order.", "The values with spin–orbit coupling rest on a further run, with no atom moved and the spins started along c. All the others leave it out."], "caution": "Some of these results are doubtful; see the notes after them.", "structure": {"cell": {"a": 4.443, "c": 16.944}, "sites": [["Y", "4c", 0, 0.5, 0], ["Y", "4e", 0, 0, 0.1787], ["Sb", "4e", 0, 0, 0.3622]], "relaxed_in": "r²SCAN+rVV10", "starting_structure": "a calculated one from the Open Quantum Materials Database"}, "values": {"magnetic_order": "ferromagnetic", "kind_of_order_is_decided_in_this_method": true, "net_moment_μB_per_formula_unit": 1.02, "magnetisation_T": 0.14, "site_moments_μB": {"Y1": 0.37, "Y2": 0.16}, "spin_polarisation_at_fermi_level_percent": -1, "with_spin_orbit": {"sizes_of_spin_moments_μB": {"Y": {"from": 0.2, "to": 0.41}}, "net_spin_moment_μB_per_formula_unit": 1.19}, "without_it_on_the_same_k_points": {"sizes_of_spin_moments_μB": {"Y": {"from": 0.2, "to": 0.41}}, "net_spin_moment_μB_per_formula_unit": 1.18}, "list_of_orders": [{"order": "parallel spins (0.3 μB on only half of the Y)", "energy_meV_per_magnetic_atom": 0}, {"order": "spins opposed in 1/4 of the Y1–Y1 pairs at 3.14 Å (0.2 μB on only half of the Y)", "energy_meV_per_magnetic_atom": 13.2}, {"order": "another order (0.3 μB on only half of the Y)", "energy_meV_per_magnetic_atom": 14.4}, {"order": "spins opposed in half of the Y1–Y1 pairs at 3.14 Å (0.2 μB on only half of the Y)", "energy_meV_per_magnetic_atom": 21}]}, "ground_state": {"method": "r²SCAN+rVV10", "program": "dft", "energy_above_hull_meV_per_atom": 30}, "notes_on_the_results": {"notes": ["By their coarse meshes of k-points, the list's energies can be several meV off.", "The polarisation is averaged over about 0.1 eV, and is negative since it favours the minority spin.", "Another structure of this formula, one built by analogy with a form of Sc₂Sb, in space group P4/nmm, lies 24 meV per atom below the crystal.", "DFT often gives a metal weak moments that the real one lacks, so this one's may not be real.", "This is the lowest state found from nine collinear starts. The list's distances and energies, per magnetic atom, are from rougher runs with fewer k-points, on the structure relaxed from parallel spins. With the full k-points, and relaxed only where that promised a gain, the best other state of short period lies 16.7 meV per magnetic atom higher. An order that turns over less often, as with two layers up and two down, or unevenly, as with one spin in four, lies closer to parallel spins, at +13.6 meV per magnetic atom with the full k-points, but isn't counted as the best other state. The list leaves out the state without moments, which lies at +25. The atoms that count as magnetic here are half of the Y."]}}